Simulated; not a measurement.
{"formula": "YPdCuSi2", "space_group": "I-4m2", "property": "phonon-limited electrical resistivity", "method": {"name": "Harmonic phonons and their coupling to the electrons by linear response in r²SCAN, without spin–orbit coupling, and then the Boltzmann equation, whose result our own script scales to the converged plasma energy", "program": "dft", "known_error": "In our tests it gave 0.35 to 1.6 times the measured resistivities of 37 compounds, and typically 0.85 times."}, "notes": ["The mesh of phonons stands for a supercell 11 Å wide. The electrons' smearing of 0.4 eV, with which the phonons were calculated, can hide a weak charge-density wave. For the sums over the Fermi surface, the phonons and their coupling were interpolated onto a much denser mesh.", "The resistivity that is given without an axis is the inverse of the conductivity's mean over directions, the mean free path is a mean too, and the plasma energy a root mean square.", "In our tests on 20 superconductors, λ in r²SCAN was typically 1.5 times the value inferred from experiment."], "caution": "Some of these results are doubtful; see the notes after them.", "values": {"resistivity_300K_microohm_cm": 11, "resistivity_by_axis_300K_microohm_cm": {"a": 14, "c": 8.2}, "resistivity_rise_300K_percent_per_K": 0.38, "resistivity_77K_microohm_cm": 1.5, "resistivity_of_8nm_wire_along_best_of_three_axes_300K_microohm_cm": 18, "current_weighted_mean_free_path_300K_nm": 12, "drude_lifetime_300K_fs": 14, "electronic_thermal_conductivity_by_wiedemann_franz_300K_W_per_m_K": 66, "plasma_energy_eV": 5.5, "plasma_energy_by_axis_eV": {"a": 5.0, "c": 6.4}, "root_mean_square_fermi_speed_1e6_m_per_s": 0.78, "states_of_both_spins_at_fermi_level_per_eV_per_atom": 0.32, "electron_phonon_coupling_lambda": 0.3, "transport_electron_phonon_coupling": 0.31, "phonon_energy_below_which_half_of_the_transport_coupling_lies_meV": 17, "phonon_energy_below_which_half_of_the_resistivity_at_77K_lies_meV": 15}, "structure": {"cell": {"a": 4.034, "c": 10.02}, "sites": [["Y", "2a", 0, 0, 0], ["Pd", "2c", 0, 0.5, 0.25], ["Cu", "2d", 0, 0.5, 0.75], ["Si", "4e", 0, 0, 0.3835]], "relaxed_in": "r²SCAN", "starting_structure": "a calculated one from the Open Quantum Materials Database"}, "ground_state": {"method": "r²SCAN", "program": "dft", "energy_above_hull_meV_per_atom": 0, "magnetic_order": "none"}, "notes_on_the_results": {"notes": ["In μΩ cm, the resistivity is 1207 times the transport coupling, λ_tr, over the square of the plasma energy in eV, times 0.93 for how fully 300 K excites the phonons, and times 0.99 for the rest: the current favours the states that scatter least, and the bands change within kT of the Fermi level. The rise with temperature and the value at 77 K are by Ziman's formula, which at 77 K lay 10 to 80% above the full Boltzmann equation in our tests.", "The wire is a square one along c, the best of three directions at right angles, whose walls scatter every electron diffusely. Wires in other directions may differ: in our two tests on cubic metals, they gave up to 7% more in NiAl, and about twice as much in ReO₃.", "The mean free path isn't scaled to the converged plasma energy, and its convergence with the mesh for the Fermi surface wasn't checked. With an eighth of the points on the mesh for the Fermi surface, the resistivity comes out within 1%, and the wire's differs by under 1%. The full mesh's density of states is within 3% of the converged one. The phonons' own mesh wasn't refined. At q = (0.5, 0, 0.5) in the reciprocal axes of the cell that is given, where a distortion would double the primitive cell, the phonons are merely interpolated, so an instability there could be missed."]}, "run_times": {"this_property": ["r²SCAN single point, 2 runs (5 atoms): 4 s (128 k-points) and 12 s (1,125 k-points) on 4 vCPUs (Intel Xeon).", "r²SCAN relaxation (5 atoms, 512 k-points, 3 steps): 13 s on 4 vCPUs (Intel Xeon).", "r²SCAN DFPT electron–phonon coupling with its ground state, Boltzmann resistivity and Eliashberg equations (5 atoms, 432 k-points, 16-point q-mesh, 8,192-point fine k- and q-mesh): 1.7 h on 16 vCPUs (Intel Xeon).", "Together these used 27 vCPU-hours."]}}